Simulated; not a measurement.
{"material": "amorphous Sb₁₇Se₇₃S₁₀", "nominal_atomic_percent": {"S": 10.0, "Sb": 17.0, "Se": 73.0}, "how_its_cells_were_made": "A learned potential (a NEP) cooled 6 melts of about 100 atoms (starting temperature 1200 K) at 0.7 K/ps, under 0.3 GPa, and another, PET-MAD, annealed them. VASP, in r²SCAN+rVV10 without spin, then relaxed each glass's atoms and volume at 0 K. The melts were cooled under a load, which was chosen to bring six trial glasses near their measured densities. So fast a quench leaves more disorder than a real glass has, and the composition may really crystallise or unmix.", "cell": "Number 3 of 6. One cell's values scatter about the glass's.", "atoms_in_the_cell": {"S": 10, "Sb": 16, "Se": 71}, "structure": {"method": "A learned potential's quench, last relaxed in r²SCAN+rVV10 by our DFT code.", "cubic_cell_side_angstrom": 14.38, "positions_angstrom": {"S": [[11.64, 1.73, 5.74], [10.83, 1.23, 14.01], [4.95, 5.85, 5.95], [8.76, 10.64, 3.28], [0.49, 3.39, 8.33], [1.83, 0.29, 0.86], [9.84, 9.36, 12.1], [10.21, 13.03, 11.56], [7.14, 4.78, 3.38], [4.75, 11.8, 8.45]], "Sb": [[8.94, 11.53, 13.05], [7.47, 1.71, 13.88], [5.32, 6.43, 3.63], [10.38, 13.85, 1.34], [11.11, 3.8, 7.44], [2.25, 12.77, 6.6], [4.15, 13.81, 0.75], [11.3, 3.23, 3.72], [1.44, 14.33, 3.28], [0.45, 1.11, 9.36], [13.24, 1.42, 0.01], [9.56, 0.54, 6.53], [13.23, 12.03, 5.8], [8.86, 12.99, 9.57], [2.01, 8.31, 14.23], [6.49, 3.79, 5.53]], "Se": [[13.46, 6.09, 5.93], [5.14, 10.0, 4.95], [6.93, 6.31, 12.29], [5.26, 1.85, 0.81], [0.83, 4.61, 0.39], [9.08, 2.46, 8.3], [12.92, 4.0, 0.36], [3.98, 13.12, 3.21], [0.31, 2.99, 4.72], [3.2, 13.27, 9.03], [1.05, 6.13, 12.99], [10.09, 5.68, 10.74], [4.3, 5.12, 9.36], [2.19, 11.98, 12.6], [11.09, 13.04, 4.48], [9.88, 4.74, 5.34], [10.05, 6.36, 8.42], [3.56, 4.62, 2.71], [5.84, 10.85, 1.41], [3.14, 7.14, 9.65], [5.56, 13.54, 11.78], [13.74, 6.42, 9.43], [8.0, 4.67, 10.99], [8.14, 7.8, 5.93], [4.07, 5.03, 0.44], [8.52, 9.16, 10.37], [7.84, 13.62, 0.33], [4.24, 4.1, 11.48], [9.21, 2.05, 2.64], [6.91, 11.98, 3.25], [9.41, 10.56, 8.65], [7.73, 6.33, 7.71], [9.55, 11.35, 5.19], [12.26, 1.08, 9.81], [0.12, 14.31, 6.52], [6.26, 0.54, 7.57], [7.91, 1.33, 4.44], [1.78, 3.39, 6.56], [11.8, 9.75, 2.5], [12.66, 10.11, 9.83], [1.17, 8.54, 2.34], [14.17, 9.77, 13.86], [11.69, 7.43, 5.29], [4.2, 1.6, 6.95], [13.39, 8.16, 10.97], [5.88, 12.76, 6.76], [13.08, 0.64, 2.49], [11.46, 13.7, 8.43], [3.05, 9.11, 5.66], [1.3, 7.07, 8.22], [12.09, 7.81, 1.26], [3.59, 10.15, 13.03], [6.83, 11.64, 11.16], [14.35, 5.16, 3.91], [0.26, 11.32, 9.62], [0.54, 11.86, 3.8], [13.06, 9.24, 4.48], [3.14, 2.04, 11.35], [0.71, 11.85, 0.05], [7.55, 9.77, 0.34], [4.48, 7.31, 0.32], [4.41, 2.37, 4.71], [7.37, 5.45, 0.09], [11.14, 11.64, 0.09], [10.39, 6.36, 2.14], [0.82, 2.36, 11.68], [9.69, 5.14, 0.27], [6.79, 1.11, 11.4], [1.11, 10.57, 7.52], [2.36, 7.49, 4.08], [6.86, 9.68, 6.54]]}}, "density": {"method": "The volume that VASP's r²SCAN+rVV10 gave after the learned potential's quench.", "known_error": "It was about 4% under the measured density in 32 chalcogenide glasses and films.", "g_per_cm3": 4.4}, "thermal_conductivity": {"method": "Calculated by the harmonic theory of Allen and Feldman, in r²SCAN+rVV10 without spin, by our plane-wave PAW DFT code. That relaxed the cell's atoms again at its volume, to 0.003 eV/Å, and found its force constants by perturbation theory, at 300 eV and Γ. They were interpolated to 4×4×4 wavevectors, with the long-ranged forces of the Born charges. A mode's diffusivity sums its couplings to the others by the heat flux, and we gave that sum's delta function a Gaussian's standard deviation of 0.36 meV, which is four spacings of the lower half of the modes. The modes have Bose–Einstein statistics, and the structure is frozen at every temperature. Anharmonicity, the long free paths of sound waves, any electrons' heat and a film's interfaces are left out.", "known_error": "It usually reads low, and it failed its check on changes. For about 35 chalcogenide glasses and films at room temperature, it gave a median of about 0.75 of the measured value, and 0.6 to 1.15 for eight in ten. Most bulk selenides read about 0.7, as did Ge₂Sb₂Te₅, the best-measured film, while one laboratory's films and two Te-rich glasses mostly read high. It followed the changes among bulk Ge–Ga–Se glasses, but among like tellurides it did worse than assuming none. Other temperatures are unchecked, and many such glasses soften or crystallise below 600 K.", "at_300_k_w_per_m_k": 0.138, "along_x_y_and_z_at_300_k_w_per_m_k": [0.155, 0.124, 0.134], "by_temperature_w_per_m_k": {"100 K": 0.127, "150 K": 0.133, "200 K": 0.136, "250 K": 0.137, "300 K": 0.138, "400 K": 0.138, "500 K": 0.139, "600 K": 0.139}}, "run_times": ["r²SCAN+rVV10 relaxation, perturbation theory with a field and Allen–Feldman sums in our DFT code (97 atoms): 1,013 s on 16 vCPUs (AMD EPYC)."]}